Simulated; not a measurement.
{"formula": "Nb4N5", "space_group": "I4/m", "property": "dilute substitutional solute", "of": {"solute": "Mg", "on_the_site_of": "Nb"}, "method": {"name": "r²SCAN supercell, relaxed in a fixed cell and corrected for its strain", "program": "dft", "known_error": "In pure non-magnetic metals, plain r²SCAN missed 22 measured heats of solution by 0.13 eV on average and up to 0.5, 32 changes of volume by 0.6 Å³ and up to 3.8, with transition metals' the worst, and 18 bindings with a vacancy by 0.07 eV and up to 0.2, and all three heats at saturation were 0.3 to 0.7 eV too high; no compound was checked."}, "notes": ["One atom of Mg took the place of one of Nb in a supercell of 72 atoms that repeats every 9.7 Å, and the atoms were relaxed in the fixed cell."], "values": {"replaces": "Nb", "heat_of_solution_from_its_element_eV": -2.17, "chemical_potential_of_the_replaced_atom_for_that_heat_from_its_element_eV": -2.73, "heat_of_solution_at_saturation_eV": 0.42, "change_of_volume_Å3_per_solute_atom": -0.6}, "structure": {"cell": {"a": 6.879, "c": 4.28}, "sites": [["Nb", "8h", 0.1051, 0.2837, 0], ["N", "2a", 0, 0, 0], ["N", "8h", 0.1921, 0.5927, 0]], "relaxed_in": "r²SCAN", "starting_structure": "a measured one from the Crystallography Open Database"}, "ground_state": {"method": "r²SCAN", "program": "dft", "energy_above_hull_meV_per_atom": 26, "magnetic_order": "none"}, "notes_on_the_results": {"notes": ["Its heat of solution on Nb is −2.17 eV, counted from hcp Mg (space group P6_3/mmc), so dissolving it gives off heat. By these energies the host lies above a mixture of other phases, and so can't grow in equilibrium. The conditions that those would set stand in for its growth, with a chemical potential, counted from the element at 0 K, of −2.73 eV for Nb. Those conditions are richer in its gas than 1 bar at 1000 K, so that limit isn't kept here. At saturation the heat on Nb is 0.42 eV, with chemical potentials, counted from the elements at 0 K, of −2.59 eV for Mg and −2.73 eV for Nb, in equilibrium with solid Nb₅N₆ from the Materials Project, solid Nb₃N₅ from the Materials Project and solid MgNb₂N₃ from our own calculations. That heat depends on how stable solid MgNb₂N₃ really is, for which only a predicted structure was used. The higher the heat at saturation, the less dissolves there. The other elements' sites weren't calculated, and may be cheaper. The host lies 26 meV per atom above its competing phases of other formulas, and is taken as level with them for the chemical potentials, which is a convention: setting them by the host and some of those phases could move a heat by many times that much.", "Relaxing moves the nearest atoms: 6 N by between 0.06 Å inwards and 0.05 Å outwards. The Mg ends 0.10 Å off the site, and as nearest neighbours has 6 N at 2.13 to 2.17 Å. By the cell's stress and the host's bulk modulus, each atom of Mg would shrink the crystal by 0.6 Å³, or 5% of a mean atom's volume. This state has no moments, and no run started with one on the solute.", "No site between the atoms was calculated. The cell was relaxed again after the Mg had been pushed 0.3 Å off its place, so that no symmetry could hold it. That gained no more than 0.02 eV. A lower form may still have been missed. Zero-point motion and the entropy of vibrations are left out."]}, "run_times": {"this_property": ["Choice of a supercell: 3 s on 16 vCPUs (AMD EPYC).", "r²SCAN single point (9 atoms, 1,600 k-points): 28 s on 16 vCPUs (Intel Xeon).", "r²SCAN single point, 4 runs: from 27 s (9 atoms, 1,600 k-points) to 3.0 min (72 atoms, 200 k-points) on 16 vCPUs (AMD EPYC), summing to 4.8 min.", "r²SCAN relaxation in a fixed cell, 3 runs (72 atoms, 3×3×3 k-mesh): from 43 s (5 steps) to 51 s (6 steps) on 16 vCPUs (AMD EPYC), summing to 2.4 min.", "Together these used 2.1 vCPU-hours.", "Its runs, timed or not, include those on the perfect crystal, but not any shared ones behind its elements' energies and its competing phases."]}}